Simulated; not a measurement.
{"formula": "TiMnSi4", "space_group": "P2", "property": "orbital make-up of the electronic states", "method": {"name": "r²SCAN, with Löwdin's projections of the states", "program": "our DFT code", "known_error": "In our tests on 61 crystals, our DFT code and VASP agreed within 0.05 eV on a centre and 1 point on a share nine times in ten, but another choice of orbitals often changes a share by 10 to 60% of itself, and typically moves a centre by 0.1 eV, or by 0.3 for an early metal's d and 0.7 for a metal's p."}, "notes": ["Our DFT code projects the states on free atoms' orbitals, made orthogonal by Löwdin's method, and our own script averages over energy, so counts and shares are approximate.", "A shell's centre is the mean energy of the middle 80% of its filled states, over all its element's atoms, and its marks are the means around their 10% and 90% points. Its count includes its share of the bonds, so a formally empty shell has one too.", "Energies are from the Fermi level, and states are counted down to −12 eV, or −17 for Ti 3d and Si 3p. A shell may have gaps between its marks, so its centre is a mean and needn't be a level. Weight in a distant band can pull a mark far out, and the centre too.", "Densities of states are of both spins, and are converged to about 5%, except beside narrow peaks and in dips. Those at the Fermi level are averaged over about 0.1 eV, so beside a steep edge they take in its tail.", "The rest of the states lies in shells that aren't named, such as most elements' outer s, or in no orbital, as between the atoms. Most metals' empty p shells aren't projected on, so their neighbours' counts and shares take in part of that weight.", "The remaining notes are on the crystal's structure and ground state.", "r²SCAN can give a metal moments that are too large, or that the real one lacks, and can choose the wrong order."], "structure": {"cell": {"a": 4.547, "b": 12.843, "c": 4.574, "beta": 119.17}, "sites": [["Ti", "1a", 0, 0, 0], ["Ti", "1a", 0, 0.4959, 0], ["Ti", "1c", 0.5, 0.6644, 0], ["Mn", "1b", 0, 0.3305, 0.5], ["Mn", "1b", 0, 0.834, 0.5], ["Mn", "1c", 0.5, 0.1639, 0], ["Si", "2e", 0.1728, 0.167, 0.3426], ["Si", "2e", 0.1749, 0.6664, 0.341], ["Si", "2e", 0.3359, 0.496, 0.6567], ["Si", "2e", 0.3354, 0.8314, 0.1737], ["Si", "2e", 0.3369, 0.998, 0.6638], ["Si", "2e", 0.342, 0.3288, 0.1692]], "relaxed_in": "r²SCAN", "starting_structure": "a calculated one from the Alexandria database"}, "values": {"filled_shells": {"Ti 3d": {"electrons_per_atom": 3.3, "centre_eV": -2.17, "lower_mark_eV": -6.6, "upper_mark_eV": -0.4}, "Mn 3d": {"electrons_per_atom": 6.0, "centre_eV": -2.55, "lower_mark_eV": -5.0, "upper_mark_eV": -0.8}, "Si 3p": {"electrons_per_atom": 2.8, "centre_eV": -4.8, "lower_mark_eV": -10.2, "upper_mark_eV": -1.4}}, "states_at_the_fermi_level_per_eV_per_atom": 0.36, "mean_states_per_eV_per_atom_in_ranges_from_the_fermi_level": {"−1.5 to 0 eV": 0.48, "−0.3 to 0 eV": 0.35, "0 to 0.3 eV": 0.31, "0 to 1.5 eV": 0.41}, "shares_at_the_fermi_level_percent": {"Ti 3d": 35, "Mn 3d": 32, "Si 3p": 23, "the rest": 10}, "states_at_the_fermi_level_per_eV_per_atom_of_its_element": {"Ti 3d": 0.76, "Mn 3d": 0.69, "Si 3p": 0.12}}, "ground_state": {"method": "r²SCAN", "program": "our DFT code", "energy_above_hull_meV_per_atom": 88, "magnetic_order": "antiferromagnetic"}, "notes_on_the_results": {"notes": ["Within 1.5 eV of the Fermi level the density of states, per eV and atom and averaged over about 0.1 eV, is highest (0.67) at the lower end of that range. Within 1.5 eV of the Fermi level it is lowest (0.29) at +0.20 eV."]}, "run_times": {"this_property": ["Our DFT code, r²SCAN single point with density of states (36 atoms, 120 k-points, 630-point k-mesh for the density of states, spin-polarised): 9.4 min on 16 vCPUs (Intel Xeon)."]}}